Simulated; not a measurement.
{"molecule": "AlH2(SiH3)", "what": "The cross section and rate for the ionisation of dihydrido(silyl)aluminium by electrons, with its polarisability, in the gas", "formula": "H5AlSi", "ligands": {"SiH3": "silyl"}, "about": "Each species is calculated as one molecule in vacuum, in its lowest form found. Molecules are chosen to fill series, and some have never been made.", "series": ["The ions of MH2(SiH3), in the gas", "The ions of Al(SiH3)X2, in the gas", "The ions of AlH2X, in the gas", "The ions of AlHₙ(SiH3), in the gas", "The ions of AlH₃₋ₙ(SiH3)ₙ, in the gas"], "method": {"structure": "The lowest form found of the neutral, a singlet, from starts that the learned potential OrbMol-v2 proposed. It was relaxed in ωB97X-D3(BJ), in PySCF.", "cross_section": "The binary-encounter-Bethe (BEB) model of Kim and Rudd (Phys. Rev. A 50, 3954), a formula with no fitted constant, on the binding and kinetic energies of Hartree–Fock orbitals from PySCF 2.15.1. Those are in def2-TZVP. The level with the largest share (96%) of the orbital that ωB97X-D3(BJ)'s ion lacks is moved to ωB97M-V's vertical ionisation energy, as is any that lies above that, and the others keep Hartree–Fock's energies, which are often too deep. The rates depend strongly on those levels, so they're rougher than the peak. It's the total over all the ions that a collision gives, but leaves out excitation followed by autoionisation. Orbitals of like energies are listed together. Atoms beyond Ne have that basis uncontracted, and SBKJC core potentials, after Huo and Kim (Chem. Phys. Lett. 319, 576). Ionisation from those cores is left out.", "on_G₀W₀'s_levels": "The same sum, on ωB97X-D3(BJ)'s orbitals in that basis, with their binding energies from PySCF's G₀W₀ (density-fitted, by analytic continuation), and with no level moved. Each estimates a band of the photoelectron spectrum, without spin–orbit coupling, though beyond about 20 eV a real band often breaks up into satellites. Levels that DFT puts deeper than 40 eV only keep DFT's energies, and are marked so. A level's make-up is Löwdin's, in the free atoms' orbitals.", "dipole_and_polarisability": "ωB97M-V without its VV10 term, in PySCF, with all electrons in x2c-TZVPPall and diffuse functions. The polarisability is the electronic part alone, from the dipole in small static fields."}, "checks_against_measurements": ["On 13 measured peak cross sections of main-group molecules (etchants, CO2 and halides of Si, Ga, Ge and Sn), BEB on Hartree–Fock's levels is off by a mean of 1.54 Å² (20.6%), and it misses the limits that were set beforehand (20% in values, 50% in their differences, and 85% of those with the right sign). Its mean signed error is -9.8%, and its largest is 3.71 Å². Its differences between related molecules are 38% off, and 10 of the 11 that are clearly not zero have the right sign. On those 13, BEB on G₀W₀'s levels is off by 22.7%, and misses the limits too. On 7 more (alcohols, oxides of nitrogen and C2H2), which are too few to judge, the two are off by 12.5% and 20.6%, or 16.1% and 19.5% with a rough value for SiMe4.", "The rates, and the cross sections away from the peak, aren't checked.", "On 240 measured photoelectron bands up to 20 eV, of 50 small closed-shell molecules with no metal (matched in order), G₀W₀ is off by a mean of 0.24 eV (1.6%) and at most 1.0 eV, which passes the limit of 3% that was set beforehand. On 58 measured first bands of closed shells, many with heavy atoms, G₀W₀ is off by a mean of 0.15 eV (1.3%) and at most 0.5 eV, which passes the limit of 3% that was set beforehand. Radicals' aren't checked.", "On 16 measured polarisabilities (of hydrides, halides, three metallocenes and OsO4), ωB97M-V is off by a mean of 0.31 Å³ (3.6%), which passes the limit of 6% that was set beforehand, as do its trends. It had no case like this one, so this counts as unchecked."], "vertical_ionisation_energy_eV": {"ωB97M-V": 9.83, "PBE0-D3(BJ)": 9.68, "r²SCAN-D4": 9.62, "B2GP-PLYP-D3(BJ)": 9.76, "CCSD(T)": 9.89}, "Hartree–Fock_orbitals_[binding_eV,kinetic_eV,electrons]": [[10.2, 12.4, 2, "moved to the ionisation energy"], [11.7, 12.9, 2], [13.0, 14.1, 4], [15.1, 8.8, 2], [19.5, 8.1, 2]], "BEB_cross_section_Å²": {"10 eV": 0.035, "12 eV": 0.511, "15 eV": 1.89, "20 eV": 4.34, "30 eV": 7.25, "50 eV": 8.75, "70 eV": 8.62, "100 eV": 7.85, "200 eV": 5.66, "500 eV": 3.08, "1000 eV": 1.81}, "its_peak": {"eV": 56, "Å²": 8.79}, "BEB_rate_coefficient_for_Maxwellian_electrons_m³_per_s": {"kT = 2 eV": {"value": 3e-16, "with_the_methods'_highest_and_lowest_ionisation_energies": [3e-16, 3.3e-16]}, "kT = 3 eV": {"value": 2.5e-15, "with_the_methods'_highest_and_lowest_ionisation_energies": [2.4e-15, 2.6e-15]}, "kT = 5 eV": {"value": 1.5e-14, "with_the_methods'_highest_and_lowest_ionisation_energies": [1.5e-14, 1.6e-14]}, "kT = 10 eV": {"value": 7.3e-14, "with_the_methods'_highest_and_lowest_ionisation_energies": [7.3e-14, 7.5e-14]}}, "on_G₀W₀'s_levels": {"G₀W₀_levels_[binding_eV,kinetic_eV,electrons,make-up]": [[10.1, 12.5, 2, "42% Si 3p, 25% H 1s"], [11.4, 13.1, 2, "67% H 1s, 29% Al 3p"], [12.6, 14.1, 4, "57% H 1s, 38% Si 3p"], [14.4, 8.7, 2, "46% H 1s, 40% Al 3s"], [17.9, 8.0, 2, "49% Si 3s, 39% H 1s"]], "BEB_cross_section_Å²": {"12 eV": 0.488, "15 eV": 2.07, "20 eV": 4.7, "30 eV": 7.72, "50 eV": 9.21, "70 eV": 9.02, "100 eV": 8.2, "200 eV": 5.88, "500 eV": 3.19, "1000 eV": 1.87}, "its_peak": {"eV": 54, "Å²": 9.23}, "BEB_rate_coefficient_for_Maxwellian_electrons_m³_per_s": {"kT = 2 eV": 3.1e-16, "kT = 3 eV": 2.6e-15, "kT = 5 eV": 1.6e-14, "kT = 10 eV": 7.8e-14}, "agreement": "Its first level, at 10.05 eV, is 2% above ωB97M-V's vertical ionisation energy. Its peak is 5% above that on Hartree–Fock's levels, and its rate at kT = 3 eV is 5% above theirs."}, "in_ωB97M-V": {"dipole_moment_D": 0.26, "mean_polarisability_Å³": 9.52}, "atoms_in_ωB97X-D3(BJ)_Å": "Al 0.000 0.000 0.000; H -0.952 -1.250 0.215; H -0.624 1.348 -0.552; Si 2.378 -0.193 0.525; H 2.569 -0.543 1.960; H 3.004 -1.282 -0.275; H 3.142 1.055 0.262", "run_times": ["ωB97X-D3(BJ) relaxations of a neutral species, with its vibrations, and its single points in four functionals and with spin–orbit coupling, and its ions at that structure, its Hartree–Fock orbitals and its dipole in small fields, in PySCF (7 atoms): 119 s on 4 vCPUs (AMD EPYC).", "ωB97X-D3(BJ) single points of a neutral and its cation, with the neutral's Hartree–Fock orbitals and G0W0 levels, in PySCF (7 atoms): 31 s on 4 vCPUs (Intel Xeon)."]}